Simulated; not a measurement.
{"formula": "Rb3VF6", "space_group": "C2/m", "property": "magnetic ground state among collinear orders", "method": {"name": "r²SCAN+U (U = 1 eV on V)", "program": "dft", "known_error": "On oxides and halides with a U in our tests, it told rightly whether a magnet has a net moment or is an antiferromagnet in 158 of 184, missed measured ordered moments by 0.3 μB on average, and gave an order to 10 of 11 that really have none. Its competing phases and elements may have used one too. Put on one zero, their energies agreed within 0.13 meV per atom in nine of ten, but about one magnetic run in fifty ended in another state."}, "notes": ["The moments are spins alone, and a site's is that within a sphere whose radius is about 0.4 of its atom's shortest bond.", "In our tests on five chlorides and bromides, the gap in r²SCAN with a U was up to 1.5 eV too narrow. We have tested no fluoride, whose gap may be several eV too narrow.", "With a U, an order of the d orbitals can distort a crystal far more than it really does."], "caution": "Some of these results are doubtful; see the notes after them.", "values": {"magnetic_order": "ferromagnetic", "kind_of_order_is_decided_in_this_method": false, "net_moment_μB_per_formula_unit": 2.0, "magnetisation_T": 0.13, "site_moments_μB": {"V": 1.55}}, "structure": {"cell": {"a": 10.83, "b": 6.266, "c": 6.544, "beta": 123.47}, "sites": [["Rb", "2a", 0, 0, 0], ["Rb", "4i", 0.2405, 0, 0.732], ["V", "2d", 0, 0.5, 0.5], ["F", "4i", 0.2973, 0, 0.2128], ["F", "8j", 0.0514, 0.2805, 0.3477]], "relaxed_in": "r²SCAN+U (U = 1 eV on V)", "starting_structure": "a calculated one from the Materials Cloud three-dimensional crystals database, as copied in the data set Massive Atomic Diversity"}, "ground_state": {"method": "r²SCAN+U", "program": "dft", "energy_above_hull_meV_per_atom": 0}, "notes_on_the_results": {"notes": ["The lowest orders that were compared lie within 1 meV per magnetic atom of each other, so in this method the crystal would order only below about 10 K, if at all, unless other pairs of spins couple more strongly.", "The crystal's relaxation moved far from the starting structure.", "The crystal's relaxation began in space group Fm-3m with 10 atoms in the primitive cell, and didn't keep that symmetry.", "The magnetic order is undecided, since the lowest states are too close to rank with confidence. One of them has opposed spins and no net moment, and the values are for another.", "This is the lowest state found from seven collinear starts. With the full k-points, and relaxed only where that promised a gain, the best other state, in which the share of V–V pairs that are opposed is 2/3 at 6.26 Å and 2/3 at 6.55 Å, lies within 0.1 meV per V of it.", "The electrons with a U may settle in several states, and this is the lowest that a search found in this cell. The orbitals with a U have less symmetry than the starting structure, and the atoms were free to follow. A run that starts from free atoms' orbitals, with high parallel spins, ends instead in a metal. Before DFT's relaxation, which may have begun from a structure that a learned potential had relaxed, that lies 58 meV per atom above the lowest state that a search of the orbitals finds."]}}